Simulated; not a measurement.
{"subject": "Diffusion of Al in place of Si, with one Si vacancy, along the coincidence interface of tetragonal MoSi2(110) with Si-terminated 3C-SiC(111)", "series": ["Vacancies, alone or with a guest, diffusing along the coincidence interface of tetragonal MoSi2(110) with Si-terminated 3C-SiC(111), in which the moving element changes", "Diffusion of Al in place of Si, with one Si vacancy, along interfaces of MoSi2 (C11b), in which the liner or cap changes"], "method": "Plane-wave PAW r²SCAN, at a cutoff of 450 eV, with no spin–orbit coupling, zero-point energy, tunnelling or entropy. The periodic cell has 144 sites and one defect, 9.0 Å from its images. Its size is fixed, as are the atoms at its second interface, 13.5 Å away through the MoSi2 and 10.5 Å on the other side. The perfect crystal's cell has 81 sites, and meshes that are about as dense. The perfect crystal's lowest form was also relaxed in r²SCAN in a cell of 432 sites. That changes its lowest energy by -0.74 eV in r²SCAN, -0.63 eV in PBEsol and -0.62 eV in RPBE, and the segregation energies count from there. The perfect crystal's barriers are still the smaller cell's. A learned potential proposed the defect's forms and the hops between them, some of several atoms at once, from 4.5 Å into the MoSi2, where heights are negative, to 1.0 Å beyond the interface. Any Si site of the SiC in that zone counted as the wire's do. The guest wasn't tried on the other sites of the SiC or inside that, where it may lie lower. An optimiser of ours then relaxed on r²SCAN's forces the forms that might be lowest, and the forms and saddles of the lowest routes, aiming at 0.03 eV/Å, on 6 k-points and with a Gaussian smearing of 0.25 eV. Those runs had no spin. It passed by those of the host's hops that the potential, corrected by the case's DFT results, put about 0.3 eV or more under their route's top. For some lesser hop it found only a path that stays under the route's top, and no saddle. Hops in which atoms pass from site to site in a ring round the cell, or that take an antisite about half its width from the rest of the defect, were left out. Each relaxed hop was traced from end to end, in steps that move no atom by more than about 1 Å, so a short one may have no points but its ends and its top. No frequencies were calculated. Each energy is a single point on 35 k-points, with a search for lower electronic states, extrapolated from a smearing of 0.15 eV. There the program solves a few k-points and interpolates to the rest, and the search's trials take a coarser mesh. The other methods are such single points on r²SCAN's deciding structures, on 35 k-points, scaled to their own volume of MoSi2: PBEsol (390 eV, lengths × 0.9978) and RPBE (390 eV, lengths × 1.0101). Lengths, charges and moments are r²SCAN's. A route is a chain of hops that carries Al on without end, at least partly along the named direction, and its migration barrier is its highest point over that defect's lowest form. A guest and its vacancy or extra atom travel together, within about half the cell's width, so routes on which they part are left out. Of the host's atoms only Si was sent from site to site, so forms and routes with antisites weren't sought, though any that turned up count. They could raise or lower the barrier. Each migration barrier counts from the lowest state in its own cell, so where the interface binds the mover it can have a higher one than the crystal and still carry more.", "known_errors": "In random cases without a gap, a second search, twice as hard and on another potential, changed the easiest direction's value by 0.03 eV on average (2% of the mean value), and by over 0.1 eV in 4 of 32, and the other direction's by 0.02 eV on average (1% of the mean value), and by over 0.1 eV in 3 of 32. In tests, mostly of metals' grain boundaries, a new search in a cell of about twice the area changed the easiest direction's value by 0.15 eV on average (8% of the mean value), and by over 0.1 eV in 7 of 12, and the other direction's by 0.13 eV on average (6% of the mean value), and by over 0.1 eV in 3 of 11. One ordered boundary or interface at 0 K isn't a real one, which is more disordered and has many routes. In MoSi2 and WSi2 a defect's energy can converge slowly with the cell's size. So a weak binding's sign may differ at a lower coverage. ", "lab_check": "This sort missed its lab check, of activation energies along wires' interfaces. Differences between liners or caps were off by 0.39 eV, or 128% of their measured size. Real liners and caps are often amorphous, and ours are crystals.", "clean_interface": {"method": "r²SCAN", "surface_cells_of_wire_and_partner": [4, 9], "angle_between_their_shortest_lattice_vectors_deg": 0.1, "wire_strain_percent": 0, "partner_principal_strains_percent": [-2.0, -2.3], "wire_thickness_A": 13.5, "partner_thickness_A": 10.5, "wire_atoms_in_a_full_layer": 12, "wire_atoms_added_at_the_interface": 0, "wires_outer_layers": [{"atoms": 12, "spacing_from_the_partners_first_layer_A": 2.42}], "pairs_across_the_interface": {"Mo-C": {"shortest_A": 3.04}, "Mo-Si": {"shortest_A": 2.52, "within_3.18_A": {"pairs_per_nm2": 9.9, "mean_A": 2.78}}, "Si-C": {"shortest_A": 3.09}, "Si-Si": {"shortest_A": 2.34, "within_2.66_A": {"pairs_per_nm2": 2.8, "mean_A": 2.4}}}, "work_of_separation_J_m2": 3.28, "work_of_parting_one_layer_within_the_wire_J_m2": 4.05, "found_by": "learned potentials' searches over translations and the number of the wire's formula units, with the lowest forms relaxed in r²SCAN. The orientation and termination were chosen, and the interface was kept sharp."}, "in_the_perfect_crystal": [{"defect": "Al in place of Si, with one Si vacancy", "searched": {"PET-MAD": {"starts": 42, "forms": 11, "paths": 26}, "r²SCAN": {"forms": 10, "paths": 2, "further_tops_looked_at": 1}}, "forms": [{"form": "A", "Al": {"neighbours_A": {"Si": [2.56, 2.56, 2.64, 2.72, 2.95, 2.95, 3.31, 3.31], "Mo": [2.6, 2.63, 2.7, 2.7, 2.83]}, "next_atom_beyond_those_A": 4.03, "Voronoi_volume_A3": 15.2, "from_the_nearest_Si_site_A": 0.2, "Bader_charge_e": 1.86}, "emptiest_Si_site_before_it_was_emptied": {"neighbours_A": {"Si": [2.58, 2.63, 2.63, 2.63, 2.63, 3.2, 3.2, 3.2, 3.2], "Mo": [2.6, 2.6, 2.6, 2.6, 2.62]}, "next_atom_beyond_those_A": 4.11, "Voronoi_volume_A3": 13.4}, "nearest_atom_to_that_site_now_A": 2.43, "Al_to_that_A": 2.43, "over_the_lowest_form_eV": {"r²SCAN": 0.0}}, {"form": "B", "Al": {"neighbours_A": {"Si": [2.59, 2.61, 2.62, 2.62, 2.62, 3.17, 3.18, 3.18, 3.19], "Mo": [2.63, 2.65, 2.66, 2.66, 2.66]}, "next_atom_beyond_those_A": 4.12, "Voronoi_volume_A3": 13.6, "from_the_nearest_Si_site_A": 0.02, "Bader_charge_e": 1.95}, "emptiest_Si_site_before_it_was_emptied": {"neighbours_A": {"Si": [2.58, 2.63, 2.63, 2.63, 2.63, 3.2, 3.2, 3.2, 3.2], "Mo": [2.6, 2.6, 2.6, 2.6, 2.62]}, "next_atom_beyond_those_A": 4.11, "Voronoi_volume_A3": 13.4}, "nearest_atom_to_that_site_now_A": 2.46, "Al_to_that_A": 6.41, "over_the_lowest_form_eV": {"r²SCAN": 0.04}}, {"form": "C", "Al": {"neighbours_A": {"Si": [2.59, 2.61, 2.61, 2.62, 2.65, 3.15, 3.15, 3.2, 3.2], "Mo": [2.61, 2.64, 2.67, 2.67, 2.68]}, "next_atom_beyond_those_A": 4.12, "Voronoi_volume_A3": 13.6, "from_the_nearest_Si_site_A": 0.04, "Bader_charge_e": 1.95}, "emptiest_Si_site_before_it_was_emptied": {"neighbours_A": {"Si": [2.58, 2.63, 2.63, 2.63, 2.63, 3.2, 3.2, 3.2, 3.2], "Mo": [2.6, 2.6, 2.6, 2.6, 2.62]}, "next_atom_beyond_those_A": 4.11, "Voronoi_volume_A3": 13.4}, "nearest_atom_to_that_site_now_A": 2.45, "Al_to_that_A": 4.48, "over_the_lowest_form_eV": {"r²SCAN": 0.06}}, {"form": "D", "Al": {"neighbours_A": {"Si": [2.57, 2.57, 2.57, 2.63, 2.63, 3.17, 3.17, 3.28], "Mo": [2.64, 2.64, 2.65, 2.68, 2.68]}, "next_atom_beyond_those_A": 4.01, "Voronoi_volume_A3": 13.7, "from_the_nearest_Si_site_A": 0.05, "Bader_charge_e": 1.93}, "emptiest_Si_site_before_it_was_emptied": {"neighbours_A": {"Si": [2.58, 2.63, 2.63, 2.63, 2.63, 3.2, 3.2, 3.2, 3.2], "Mo": [2.6, 2.6, 2.6, 2.6, 2.62]}, "next_atom_beyond_those_A": 4.11, "Voronoi_volume_A3": 13.4}, "nearest_atom_to_that_site_now_A": 2.46, "Al_to_that_A": 3.16, "over_the_lowest_form_eV": {"r²SCAN": 0.18}}], "main_hops": [{"hop": 1, "between_forms": ["A", "A"], "atoms_that_move_A": [["Al", 2.23]], "Al_at_the_top": {"neighbours_A": {"Mo": [2.43, 2.43], "Si": [2.58, 2.58, 2.58, 2.58]}, "next_atom_beyond_those_A": 3.23, "Voronoi_volume_A3": 16.6, "Bader_charge_e": 1.91}, "top_over_its_two_ends_eV": {"r²SCAN": [0.51, 0.51]}, "top_over_the_lowest_form_eV": {"r²SCAN": 0.51}}, {"hop": 2, "between_forms": ["A", "D"], "atoms_that_move_A": [["Si", 2.35]], "Si_at_the_top": {"neighbours_A": {"Mo": [2.36, 2.38], "Si": [2.54, 2.58, 2.65], "Al": [2.61]}, "next_atom_beyond_those_A": 3.1, "Voronoi_volume_A3": 16.5, "Bader_charge_e": -0.12}, "top_over_its_two_ends_eV": {"r²SCAN": [0.6, 0.42]}, "top_over_the_lowest_form_eV": {"r²SCAN": 0.6}}], "lowest_route_in_any_direction": {"hops_in_a_repeat": 10, "repeat_A": 4.53, "highest_hop": 2, "migration_barrier_eV": {"r²SCAN": 0.6, "PBEsol": 0.62, "RPBE": 0.56}}}], "at_the_interface": [{"defect": "Al in place of Si, with one Si vacancy", "searched": {"PET-MAD": {"starts": 272, "forms": 239, "paths": 337}, "r²SCAN": {"forms": 41, "paths": 18, "further_tops_looked_at": 6}}, "forms": [{"form": "A", "Al": {"height_A": -1.06, "neighbours_A": {"Si": [2.57, 2.58, 2.58, 2.68, 2.78, 2.82, 3.0, 3.25, 3.3], "Mo": [2.64, 2.64, 2.67, 2.76], "C": [2.83]}, "next_atom_beyond_those_A": 4.0, "Voronoi_volume_A3": 14.1, "from_the_nearest_Si_site_A": 0.28, "Bader_charge_e": 2.06}, "emptiest_Si_site_before_it_was_emptied": {"height_A": -1.27, "neighbours_A": {"Si": [2.52, 2.56, 2.57, 2.62, 2.87, 2.93, 3.14, 3.18], "Mo": [2.58, 2.61, 2.63, 2.63], "C": [3.15]}, "next_atom_beyond_those_A": 3.47, "Voronoi_volume_A3": 14.1}, "nearest_atom_to_that_site_now_A": 2.39, "Al_to_that_A": 5.02, "over_the_lowest_form_eV": {"r²SCAN": 0.0}}, {"form": "B", "Al": {"height_A": -1.12, "neighbours_A": {"Si": [2.59, 2.64, 2.66, 2.66, 2.68], "Mo": [2.61, 2.69, 2.69, 2.7]}, "next_atom_beyond_those_A": 3.05, "Voronoi_volume_A3": 14.7, "from_the_nearest_Si_site_A": 0.14, "Bader_charge_e": 1.85}, "emptiest_Si_site_before_it_was_emptied": {"height_A": -1.27, "neighbours_A": {"Si": [2.52, 2.56, 2.57, 2.62, 2.87, 2.93, 3.14, 3.18], "Mo": [2.58, 2.61, 2.63, 2.63], "C": [3.15]}, "next_atom_beyond_those_A": 3.47, "Voronoi_volume_A3": 14.1}, "nearest_atom_to_that_site_now_A": 2.36, "Al_to_that_A": 4.35, "over_the_lowest_form_eV": {"r²SCAN": 0.09}}, {"form": "C", "Al": {"height_A": -1.2, "neighbours_A": {"Si": [2.47, 2.58, 2.61, 2.66], "Mo": [2.61, 2.65, 2.72, 2.75]}, "next_atom_beyond_those_A": 3.11, "Voronoi_volume_A3": 16.1, "from_the_nearest_Si_site_A": 0.34, "Bader_charge_e": 1.73}, "emptiest_Si_site_before_it_was_emptied": {"height_A": -1.15, "neighbours_A": {"Si": [2.57, 2.62, 2.63, 2.67, 2.7, 2.93], "Mo": [2.57, 2.62, 2.65, 2.65]}, "next_atom_beyond_those_A": 3.21, "Voronoi_volume_A3": 14.2}, "nearest_atom_to_that_site_now_A": 2.29, "Al_to_that_A": 2.97, "over_the_lowest_form_eV": {"r²SCAN": 1.03}}, {"form": "D", "Al": {"height_A": -1.14, "neighbours_A": {"Si": [2.6, 2.6, 2.62, 2.65], "Mo": [2.66, 2.68, 2.7, 2.72]}, "next_atom_beyond_those_A": 3.01, "Voronoi_volume_A3": 16.1, "from_the_nearest_Si_site_A": 0.12, "Bader_charge_e": 1.72}, "emptiest_Si_site_before_it_was_emptied": {"height_A": -1.04, "neighbours_A": {"Si": [2.34, 2.62, 2.66, 2.67, 2.7], "Mo": [2.61, 2.62, 2.69, 2.71]}, "next_atom_beyond_those_A": 3.28, "Voronoi_volume_A3": 14.3}, "nearest_atom_to_that_site_now_A": 2.29, "Al_to_that_A": 2.72, "over_the_lowest_form_eV": {"r²SCAN": 1.13}}], "main_hops": [{"hop": 1, "between_forms": ["one that isn't listed", "one that isn't listed"], "atoms_that_move_A": [["Si", 2.38]], "Si_at_the_top": {"height_A": -1.37, "neighbours_A": {"Mo": [2.38, 2.43, 2.77], "Si": [2.39, 2.66, 2.85]}, "next_atom_beyond_those_A": 3.02, "Voronoi_volume_A3": 17.1, "Bader_charge_e": 0.04}, "top_over_the_lowest_form_eV": {"r²SCAN": 1.58}}, {"hop": 2, "between_forms": ["C", "D"], "atoms_that_move_A": [["Al", 3.02]], "Al_at_the_top": {"height_A": -1.24, "neighbours_A": {"Mo": [2.45, 2.48], "Si": [2.52, 2.6, 2.85, 2.96]}, "next_atom_beyond_those_A": 3.12, "Voronoi_volume_A3": 17.8, "Bader_charge_e": 1.64, "moment_muB": 0.01}, "top_over_its_two_ends_eV": {"r²SCAN": [0.6, 0.5]}, "top_over_the_lowest_form_eV": {"r²SCAN": 1.63}}, {"hop": 3, "between_forms": ["one that isn't listed", "one that isn't listed"], "atoms_that_move_A": [["Si", 3.04]], "Si_at_the_top": {"height_A": -1.61, "neighbours_A": {"Si": [2.34, 2.42], "Mo": [2.35, 2.4]}, "next_atom_beyond_those_A": 2.77, "Voronoi_volume_A3": 17.3, "Bader_charge_e": -0.12}, "top_over_the_lowest_form_eV": {"r²SCAN": 1.63}}], "lowest_route_along_[-111]": {"hops_in_a_repeat": 28, "repeat_A": {"[-111]": 4.54, "the normal to [-111]": 7.84}, "highest_hop": 3, "migration_barrier_eV": {"r²SCAN": 1.63, "PBEsol": 1.53, "RPBE": 1.46}}, "lowest_route_along_the_normal_to_[-111]": {"hops_in_a_repeat": 28, "repeat_A": {"[-111]": 4.54, "the normal to [-111]": 7.84}, "highest_hop": 3, "migration_barrier_eV": {"r²SCAN": 1.63, "PBEsol": 1.53, "RPBE": 1.46}}}], "result": {"in the perfect crystal": {"migration_barrier_eV": {"r²SCAN": 0.6, "PBEsol": 0.62, "RPBE": 0.56}}, "along [-111]": {"migration_barrier_eV": {"r²SCAN": 1.63, "PBEsol": 1.53, "RPBE": 1.46}}, "along the normal to [-111]": {"migration_barrier_eV": {"r²SCAN": 1.63, "PBEsol": 1.53, "RPBE": 1.46}}, "segregation_energy_eV_negative_if_bound": {"r²SCAN": -0.85, "PBEsol": -0.64, "RPBE": -0.62}, "easiest_top_over_the_lowest_state_in_the_perfect_crystal_eV": {"r²SCAN": 0.78, "PBEsol": 0.89, "RPBE": 0.84}, "easiest_direction_less_the_perfect_crystal_eV": {"r²SCAN": 1.03, "PBEsol": 0.91, "RPBE": 0.9}, "agreement": "The methods agree on the sign. In r²SCAN, PBEsol and RPBE the migration barrier is higher along the interface. They span 0.13 eV, or 13% of the largest.", "with_the_segregation_energy_counted": {"about": "That difference plus the segregation energy is the change in the activation energy of the flux that this defect carries, while it's dilute and in equilibrium with the perfect crystal. A strongly bound one soon fills its sites, and then gains less. Another defect may carry more.", "easiest_direction_less_the_perfect_crystal_eV": {"r²SCAN": 0.17, "PBEsol": 0.27, "RPBE": 0.28}, "agreement": "The methods agree on the sign. In r²SCAN, PBEsol and RPBE that flux has a higher activation energy along the interface. They span 0.11 eV, or 39% of the largest."}, "log10_rates": {"about": "The common logarithm of (kT/h) exp(−E/kT), per second, with that migration barrier as E. The prefactor is assumed, and entropies and correlation are left out, so it may be off by a few powers of ten. It's for a defect that is already there.", "at_100_C": {"easiest direction": {"r²SCAN": -9.1, "PBEsol": -7.8, "RPBE": -6.8, "spread": 2.3}, "perfect crystal": {"r²SCAN": 4.8, "PBEsol": 4.5, "RPBE": 5.3, "spread": 0.8}}, "at_400_C": {"easiest direction": {"r²SCAN": 0.9, "PBEsol": 1.7, "RPBE": 2.2, "spread": 1.3}, "perfect crystal": {"r²SCAN": 8.7, "PBEsol": 8.5, "RPBE": 9.0, "spread": 0.5}}}}, "structures": {"of": "Al in place of Si, with one Si vacancy, at the interface, relaxed in r²SCAN", "cell_A": [[9.0347, 0.0, 0.0], [4.4959, 7.8367, 0.0], [-0.4958, 0.0552, 24.0466]], "interface_at_z_A": 12.02, "symbols": "Mo Mo Mo Mo C C C C C C C C C Si Si Si Si Si Si Si Si Si Si Si Si Si Si Si Si Si Mo Mo Mo Mo Mo Mo Mo Mo Mo Mo Mo Mo Mo Mo Mo Mo Mo Mo Mo Mo C C C C C C C C C C C C C C C C C C C C C C C C C C C Si Si Si Si Si Si Si Si Si Si Si Si Si Si Si Si Si Si Si Si Si Si Si Si Si Si Si Si Si Si Si Si Si Si Si Si Si Si Si Si Si Si Si Si Si Si Si Si Si Si Si Si Si Si Si Si Si Si Si Si Si Si Si Si Si Al", "lowest_form_A": [[0.6, 0.37, 23.58], [5.13, 0.35, 23.55], [2.84, 4.3, 23.55], [7.38, 4.29, 23.73], [2.94, 1.72, 21.39], [5.98, 6.99, 21.56], [4.38, 4.33, 21.5], [9.02, 1.74, 21.56], [11.99, 6.96, 21.32], [10.52, 4.35, 21.49], [5.92, 1.68, 21.5], [8.99, 6.99, 21.49], [7.46, 4.34, 21.49], [2.88, 1.68, 23.28], [9.58, 2.96, 23.5], [7.33, 1.66, 23.64], [5.14, 2.99, 23.62], [5.07, 5.56, 23.64], [11.91, 6.91, 23.2], [9.64, 5.6, 23.67], [7.32, 6.86, 23.5], [4.45, 2.6, 20.82], [7.48, 7.83, 20.81], [5.95, 5.2, 20.93], [1.46, 2.62, 20.82], [4.48, 7.85, 20.84], [2.94, 5.21, 20.77], [7.46, 2.6, 20.94], [10.46, 7.82, 20.77], [8.96, 5.22, 20.91], [6.73, 6.16, 1.82], [11.26, 6.16, 1.81], [4.48, 2.23, 1.78], [9.0, 2.24, 1.81], [7.88, 4.16, 4.07], [3.36, 4.16, 4.05], [5.63, 0.25, 4.04], [1.11, 0.25, 4.05], [9.02, 2.18, 6.32], [4.5, 2.18, 6.29], [11.27, 6.09, 6.29], [6.75, 6.09, 6.32], [1.11, 0.19, 8.59], [5.67, 0.2, 8.48], [3.36, 4.09, 8.54], [7.91, 4.09, 8.61], [6.81, 6.05, 10.82], [11.25, 6.04, 10.75], [4.52, 2.08, 10.68], [9.04, 2.08, 10.95], [7.47, 4.42, 13.95], [5.98, 1.82, 13.88], [8.96, 7.05, 13.78], [4.45, 4.44, 13.78], [2.93, 1.79, 13.84], [5.94, 7.05, 13.96], [10.45, 4.42, 13.89], [8.97, 1.82, 14.0], [11.98, 7.05, 13.91], [7.46, 6.14, 16.43], [5.95, 3.53, 16.42], [4.46, 0.92, 16.37], [4.45, 6.13, 16.42], [2.95, 3.52, 16.36], [1.46, 0.92, 16.44], [10.46, 6.14, 16.38], [8.97, 3.54, 16.47], [7.47, 0.92, 16.45], [7.46, 7.85, 18.93], [5.94, 5.25, 18.99], [4.45, 2.63, 18.93], [4.46, 7.86, 18.94], [2.94, 5.24, 18.89], [1.44, 2.64, 18.94], [10.46, 7.85, 18.9], [8.97, 5.25, 18.99], [7.46, 2.62, 19.0], [8.99, 7.48, 1.74], [2.21, 0.92, 1.71], [4.49, 7.47, 1.72], [6.73, 0.9, 1.77], [6.75, 3.54, 1.83], [4.44, 4.85, 1.77], [2.24, 3.54, 1.74], [8.99, 4.85, 1.83], [10.15, 5.48, 4.04], [7.86, 6.77, 4.04], [5.62, 5.48, 4.04], [12.38, 6.77, 4.04], [7.9, 1.56, 4.04], [5.6, 2.85, 4.04], [3.37, 1.56, 4.02], [10.13, 2.85, 4.04], [2.25, 3.49, 6.32], [9.01, 4.78, 6.33], [6.76, 3.49, 6.31], [4.48, 4.78, 6.32], [4.5, 7.4, 6.31], [6.76, 0.86, 6.31], [9.01, 7.4, 6.29], [2.23, 0.86, 6.3], [3.4, 1.46, 8.55], [10.14, 2.78, 8.61], [7.91, 1.49, 8.57], [5.62, 2.81, 8.57], [5.65, 5.42, 8.64], [12.39, 6.69, 8.6], [10.14, 5.45, 8.6], [7.92, 6.73, 8.59], [2.31, 0.82, 10.75], [4.51, 7.28, 10.84], [6.69, 0.74, 10.74], [6.75, 3.4, 10.83], [2.31, 3.42, 10.82], [9.09, 4.66, 10.82], [8.93, 5.28, 13.22], [7.5, 2.7, 13.29], [10.51, 7.92, 13.19], [6.03, 5.35, 13.22], [4.45, 2.66, 13.14], [7.4, 7.87, 13.19], [2.88, 5.33, 13.17], [1.4, 2.68, 13.26], [4.46, 7.94, 13.32], [8.96, 7.02, 15.74], [7.46, 4.4, 15.82], [5.98, 1.8, 15.77], [5.95, 7.02, 15.82], [4.46, 4.41, 15.72], [2.94, 1.78, 15.74], [11.98, 7.02, 15.79], [10.46, 4.39, 15.77], [8.98, 1.8, 15.86], [4.46, 0.89, 18.27], [7.46, 6.11, 18.33], [5.96, 3.51, 18.33], [1.46, 0.9, 18.32], [4.45, 6.12, 18.31], [2.95, 3.5, 18.27], [7.47, 0.89, 18.33], [10.46, 6.11, 18.28], [8.96, 3.51, 18.36], [4.53, 4.71, 10.96]], "top_of_the_easiest_route_A": [[0.6, 0.37, 23.58], [5.13, 0.35, 23.55], [2.84, 4.3, 23.55], [7.38, 4.29, 23.73], [2.94, 1.72, 21.39], [5.98, 6.99, 21.56], [4.38, 4.33, 21.5], [9.02, 1.74, 21.56], [11.99, 6.96, 21.32], [10.52, 4.35, 21.49], [5.92, 1.68, 21.5], [8.99, 6.99, 21.49], [7.46, 4.34, 21.49], [2.88, 1.68, 23.28], [9.58, 2.96, 23.5], [7.33, 1.66, 23.64], [5.14, 2.99, 23.62], [5.07, 5.56, 23.64], [11.91, 6.91, 23.2], [9.64, 5.6, 23.67], [7.32, 6.86, 23.5], [4.45, 2.6, 20.82], [7.48, 7.83, 20.81], [5.95, 5.2, 20.93], [1.46, 2.62, 20.82], [4.48, 7.85, 20.84], [2.94, 5.21, 20.77], [7.46, 2.6, 20.94], [10.46, 7.82, 20.77], [8.96, 5.22, 20.91], [6.74, 6.2, 1.81], [11.26, 6.2, 1.8], [4.48, 2.28, 1.78], [9.01, 2.28, 1.81], [7.88, 4.25, 4.06], [3.36, 4.25, 4.04], [5.63, 0.33, 4.04], [1.11, 0.33, 4.04], [9.02, 2.31, 6.29], [4.51, 2.3, 6.27], [11.27, 6.22, 6.29], [6.75, 6.22, 6.3], [1.11, 0.36, 8.52], [5.66, 0.36, 8.54], [3.37, 4.25, 8.5], [7.89, 4.28, 8.56], [6.64, 6.33, 10.85], [11.33, 6.14, 10.8], [4.51, 2.35, 10.63], [9.15, 2.3, 10.91], [7.43, 4.32, 13.96], [5.95, 1.68, 13.8], [8.91, 6.92, 13.92], [4.43, 4.32, 13.82], [2.9, 1.67, 13.82], [5.89, 6.93, 13.96], [10.46, 4.3, 13.96], [8.93, 1.72, 13.89], [11.93, 6.93, 13.91], [7.43, 6.06, 16.45], [5.93, 3.44, 16.42], [4.44, 0.85, 16.39], [4.42, 6.05, 16.43], [2.94, 3.43, 16.39], [1.44, 0.85, 16.42], [10.44, 6.06, 16.42], [8.94, 3.46, 16.46], [7.45, 0.84, 16.43], [7.45, 7.81, 18.93], [5.93, 5.2, 19.0], [4.44, 2.59, 18.94], [4.45, 7.82, 18.94], [2.93, 5.2, 18.9], [1.43, 2.6, 18.94], [10.45, 7.82, 18.9], [8.96, 5.21, 18.99], [7.45, 2.57, 19.0], [8.99, 7.52, 1.74], [2.22, 0.96, 1.7], [4.49, 7.52, 1.71], [6.73, 0.94, 1.77], [6.74, 3.59, 1.83], [4.44, 4.89, 1.77], [2.24, 3.58, 1.73], [9.0, 4.89, 1.82], [10.15, 5.57, 4.03], [7.86, 6.86, 4.04], [5.63, 5.57, 4.03], [12.38, 6.86, 4.03], [7.9, 1.64, 4.03], [5.6, 2.93, 4.02], [3.37, 1.64, 4.02], [10.13, 2.94, 4.02], [2.25, 3.61, 6.29], [9.01, 4.92, 6.31], [6.77, 3.62, 6.3], [4.49, 4.9, 6.29], [4.5, 7.53, 6.29], [6.75, 0.98, 6.28], [9.02, 7.53, 6.32], [2.23, 0.99, 6.31], [3.39, 1.64, 8.51], [10.14, 2.97, 8.62], [7.9, 1.75, 8.47], [5.65, 2.97, 8.55], [5.64, 5.61, 8.59], [12.43, 6.78, 8.54], [10.17, 5.58, 8.63], [7.88, 6.89, 8.63], [9.15, 7.65, 10.86], [2.31, 1.0, 10.7], [7.71, 0.45, 10.42], [6.78, 3.57, 10.82], [4.54, 4.88, 10.72], [2.37, 3.56, 10.85], [8.95, 5.17, 13.34], [7.44, 2.63, 13.22], [10.4, 7.75, 13.18], [5.98, 5.22, 13.22], [4.41, 2.56, 13.13], [7.39, 7.72, 13.19], [2.88, 5.18, 13.21], [1.4, 2.61, 13.24], [4.4, 7.8, 13.45], [8.93, 6.93, 15.79], [7.43, 4.32, 15.82], [5.95, 1.71, 15.74], [5.92, 6.93, 15.84], [4.44, 4.32, 15.74], [2.93, 1.7, 15.72], [11.95, 6.93, 15.82], [10.46, 4.31, 15.81], [8.95, 1.72, 15.83], [4.45, 0.85, 18.28], [7.44, 6.06, 18.35], [5.95, 3.46, 18.33], [1.45, 0.86, 18.3], [4.44, 6.07, 18.32], [2.94, 3.45, 18.28], [7.46, 0.85, 18.32], [10.45, 6.07, 18.3], [8.95, 3.46, 18.35], [8.97, 5.01, 10.91]]}, "run_times": ["search for forms and paths on the learned potential PET-MAD (143 atoms): 1,159 s on 16 vCPUs (Intel Xeon).", "r²SCAN relaxations of forms, paths and saddles in the DFT code, 12 runs (143 atoms): 14 to 238 s each on one H100.", "force constants on the learned potential PET-MAD, from which DFT's optimiser starts, 10 runs (143 atoms): 41 to 479 s each on 8 vCPUs (AMD EPYC, Intel Xeon).", "search for forms and paths on the learned potential PET-MAD, 12 runs (80 to 143 atoms): 2 to 384 s each on 8 vCPUs (AMD EPYC, Intel Xeon).", "r²SCAN single point, with a search for lower electronic states, in the DFT code, 9 runs (143 to 432 atoms): 36 to 69 s each on one H100.", "PBEsol stresses of the perfect crystal, for its lattice, in the DFT code (3 atoms): 20 s on 16 vCPUs (AMD EPYC).", "PBEsol single point, with a search for lower electronic states, in the DFT code, 5 runs (143 to 432 atoms): 21 to 35 s each on one H100.", "RPBE stresses of the perfect crystal, for its lattice, in the DFT code (3 atoms): 19 s on 16 vCPUs (AMD EPYC).", "RPBE single point, with a search for lower electronic states, in the DFT code, 5 runs (143 to 432 atoms): 19 to 32 s each on one H100.", "r²SCAN single point, with a search for lower electronic states, in the DFT code (144 atoms): 37 s on one H200.", "PBEsol single point, with a search for lower electronic states, in the DFT code (144 atoms): 16 s on one H200.", "RPBE single point, with a search for lower electronic states, in the DFT code (144 atoms): 18 s on one H200.", "r²SCAN relaxations of forms, paths and saddles in the DFT code, 6 runs (80 atoms): 116 to 565 s each on 8 vCPUs (AMD EPYC 9755, Intel Xeon).", "r²SCAN single point, with a search for lower electronic states, in the DFT code, 8 runs (80 to 81 atoms): 231 to 701 s each on 8 vCPUs (AMD EPYC, AMD EPYC 9755, Intel Xeon).", "PBEsol single point, with a search for lower electronic states, in the DFT code, 6 runs (80 to 81 atoms): 78 to 195 s each on 8 vCPUs (AMD EPYC, AMD EPYC 9755).", "RPBE single point, with a search for lower electronic states, in the DFT code, 6 runs (80 to 81 atoms): 99 to 246 s each on 8 vCPUs (AMD EPYC, AMD EPYC 9755).", "r²SCAN relaxation (80 atoms): 84 s on 8 vCPUs (AMD EPYC 9755).", "rev-vdW-DF2 stresses of the perfect crystal, for its lattice, in the DFT code (3 atoms): 36 s on 16 vCPUs (Intel Xeon).", "rev-vdW-DF2 single point, with a search for lower electronic states, in the DFT code, 2 runs (80 to 81 atoms): 112 to 160 s each on 8 vCPUs (AMD EPYC, AMD EPYC 9755).", "r²SCAN relaxation (431 atoms): 20 s on one H100.", "rev-vdW-DF2 single point, with a search for lower electronic states, in the DFT code, 2 runs (431 to 432 atoms): 23 to 34 s each on one H100."]}